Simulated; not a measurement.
{"formula": "KYP4O12", "space_group": "C2/c", "property": "effective masses", "method": {"name": "r²SCAN without spin–orbit coupling or phonons, as the bare bands' conductivity masses, averaged over each edge's carriers at 300 K", "program": "The DFT code and BoltzTraP2 26.3.1", "known_error": "We have no test on bands as narrow as its holes', whose masses depend strongly on the functional, and whose real carriers often hop as small polarons, while in our tests the electrons' masses of 12 semiconductors were 8% off HSE06's."}, "notes": ["A carrier's mass is the harmonic mean over directions.", "The distance to the next band is the least at one k-point, among the states within 0.1 eV of the edge.", "Values are capped at 50 mₑ. A heavier mass is only rough, and the interpolation's noise can make it far too light.", "The remaining notes are on the crystal's structure and ground state.", "The gap in r²SCAN is typically 20 to 30% too narrow, by our tests."], "structure": {"cell": {"a": 7.815, "b": 12.323, "c": 10.442, "beta": 111.01}, "sites": [["K", "4e", 0, 0.1838, 0.25], ["Y", "4e", 0, 0.8807, 0.25], ["P", "8f", 0.0426, 0.3283, 0.9977], ["P", "8f", 0.2192, 0.4767, 0.4397], ["O", "8f", 0.057, 0.242, 0.6008], ["O", "8f", 0.0681, 0.4288, 0.9109], ["O", "8f", 0.098, 0.3708, 0.4322], ["O", "8f", 0.1459, 0.011, 0.4177], ["O", "8f", 0.2129, 0.2998, 0.1144], ["O", "8f", 0.2196, 0.0282, 0.6786]], "relaxed_in": "r²SCAN", "starting_structure": "a measured one from the Crystallography Open Database"}, "values": {"electron_mass_mₑ": 0.53, "electron_masses_by_direction_mₑ": {"along b": 0.5, "at 16° from a": 0.53, "at 16° from the normal to the ab plane": 0.57}, "electron_density_of_states_mass_mₑ": 0.53, "effective_density_of_conduction_states_at_300_K_per_cm3": 9.6e+18, "conduction_bottom_at": "Γ", "distance_to_the_next_conduction_band_eV": 0.41, "hole_mass_mₑ": 8.7, "hole_masses_by_direction_mₑ": {"at 3° from c": 3.3, "at 3° from the normal to the bc plane": 33, "along b": "over 50"}, "hole_density_of_states_mass_mₑ": 11, "effective_density_of_valence_states_at_300_K_per_cm3": 9.2e+20, "valence_top_at": "Γ", "distance_to_the_next_valence_band_eV": 0.01}, "ground_state": {"method": "r²SCAN", "program": "dft", "energy_above_hull_meV_per_atom": 0, "magnetic_order": "none"}, "notes_on_the_results": {"notes": ["Holes, whose edge lies at Γ: 3.34 mₑ at 3° from c, 32.9 at 3° from the normal to the bc plane and 66 along b, with a harmonic mean of 8.69. Their density-of-states mass, with all bands and valleys, is 11.1 mₑ. At the edge's own wavevector, the next band lies 0.17 eV lower. Among the states within 0.1 eV of the edge, that vertical distance falls to about 0.01 eV."]}, "run_times": {"this_property": ["r²SCAN single point with band energies, 5 runs (36 atoms, 24 k-points): from 14 s (bands at 42 k-points) to 74 s (bands at 279 k-points) on 16 vCPUs (AMD EPYC), summing to 4.3 min.", "BoltzTraP2, band interpolation and Boltzmann transport (36 atoms, 6 bands, 472 irreducible k-points): 6 s on 4 vCPUs (AMD EPYC).", "Together these used 69 vCPU-minutes."]}}